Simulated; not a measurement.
{"defect": "interstitial H", "place": "5.6 Å into the amorphous Y₂O₃ from interface 2, amorphous Y₂O₃ over amorphous SiO₂", "stack": "amorphous Y₂O₃ on amorphous SiO₂", "series": ["interstitial H in a stack of amorphous Y₂O₃ on amorphous SiO₂, by its depth at interface 1, amorphous Y₂O₃ under amorphous SiO₂"], "model": "The clean cell has 205 atoms and is 11.0 × 11.0 Å in the plane. It repeats 12 Å of amorphous Y₂O₃ and 13 Å of amorphous SiO₂, with no vacuum. The periodic stack has 12 Å of amorphous Y₂O₃ and 13 Å of amorphous SiO₂, with two abrupt interfaces and no hydrogen. Both glasses were melted and quenched together, with walls to keep their cations from mixing, on the learned potential NEP89, and then annealed on the learned potential PET-MAD, while a restraint kept the layers from polarising along the normal. This one was chosen from 8 that r²SCAN relaxed, by their energies, gaps, built-in fields and odd coordinations. r²SCAN aged it by keeping whichever of 770 local disturbances lowered it, and relaxed its atoms and its period at a fixed area. The disorder of so small a cell leaves a built-in field of about 0.5 V/nm in the amorphous Y₂O₃, in r²SCAN. It is one model of many possible local structures.", "method": "Plane-wave PAW DFT in our DFT code, with waves that fade out about a cutoff of 510 eV and end at 561, the one k-point (¼, ¼, ¼) and 0.01 eV of Gaussian smearing. The meta-GGA r²SCAN and the screened hybrid HSE06 each relaxed all the atoms, at a fixed lattice. The learned potential PET-MAD, which knows no charge, relaxed 68 starts near this site and proposed 19 forms. Rough neutral single points, and then the relaxed states' orbitals, suggested which charges could be stable with the Fermi level between about -1.6 and 5.8 eV on HSE06's scale below. No charge past ±4 was tried, nor past ±2 in a cell that differs from the clean one only by an O atom or an added H. r²SCAN relaxed the likeliest forms, and some that were built by rule, with the charge +1, 0, −1 or −2. In each charge that it held, it also relaxed any new form among the lowest two that another learned potential found from those forms and 32 or more distortions. That search had two rounds, whose starts and forms are counted together, repeats included. The second had more and other distortions, and handed up to twice as many forms to r²SCAN. HSE06 relaxed the lowest of them and further starts, with the charge +1, 0, −1 or −2. Each charge's lowest state was then solved again, in every functional, with a free spin and a search for lower electronic states. A charge counts only if it stays at the defect. Its periodic images are removed by this study's own solution of Komsa and Pasquarello's model, with a Gaussian charge and a fitted dipole between layers of calculated permittivity, lined up at the far atoms. As a check, HSE06 relaxed each state again in a cell of twice the area, without that search. A layer's band edges are calculated apart, in the same functional on a k-mesh, and lined up by the potential at its inner atoms. They are the bulk material's, and lack a thin layer's confinement, though a monolayer's are those of the lone sheet. A crystal's have r²SCAN's shift from spin–orbit coupling, which nothing else has, and a glass's lie in the tails of its bands. No energy has vibrations or temperature.", "known_errors": "Against 10 measured levels of dangling bonds at Si and SiC under SiO₂, HSE06 was 0.58 eV off on average (28% of the gap). That failed our check, as it did no better between like cases than predicting no change. On Si its +1/0 levels were on average 0.31 eV too low (28%), and its 0/−1 levels 0.13 eV too high (12%). On SiC those of a C adatom over a second-layer C, which may not be the measured centre, were 2.01 eV too high (62%). Against 46 measured levels of main-group defects in bulk crystals, placed in the middle of such stacks' channels, HSE06 gave a value for 43, and was 0.13 eV off on average (7% of the gap). That missed our marks, but beat predicting no change between like cases. Against 24 measured levels of transition metals placed likewise, HSE06 was 0.18 eV off on average (13% of the gap). That passed our check. Against 9 measured levels in insulators, which are less surely assigned, HSE06 gave a value for 7, and was 0.54 eV off on average (8% of the insulator's calculated gap), mostly too low. That missed our marks, but beat predicting no change between like cases. Against 36 measured valence offsets at insulators, HSE06 was 0.73 eV off on average (36% of their size), mostly too low. That missed our marks, but beat predicting no change between like cases. HSE06's isotropic hyperfine couplings were a median of 22% from 9 measured ones. That missed our marks, but beat predicting no change between like cases. A 4×4 k-mesh moved r²SCAN's formation energies of seven defects by up to 0.03 eV (about 1%) in a stack on Si that is 12 Å wide, and a Si vacancy's by 0.18 eV (about 5%) in one of 11 Å. The search for forms had one round unless the method says two, and it can miss a lower one, above all in a glass. After one round, a harder search put some charge over 0.1 eV lower in r²SCAN in 18 of 70 random defects, by 0.55 eV on average (19% of those formation energies) and up to 1.3. After two, a third round did so in 8 of 50 others, by 0.47 eV on average (23% of those formation energies) and up to 1.0. A state with fewer than two unpaired electrons had our DFT code's light search for lower electronic states, and its standard one lowered none of 180 such states. In 139 defects, VASP's r²SCAN levels on the same structures differed by 0.02 eV on average (0.8% of the first layer's HSE06 gap).", "notes": ["In HSE06's charge 0 the H is no atom or hydride, but still a proton on an anion, and each electron beyond charge +1 lies on the stack's own atoms beside it.", "A level within about 1 eV of an edge of amorphous Y₂O₃ may be that of a carrier which the glass traps by itself, beside the defect.", "In charge −1 it lies 4.8 Å into the amorphous Y₂O₃ from interface 1, amorphous Y₂O₃ under amorphous SiO₂.", "In charge −2 it lies 4.3 Å into the amorphous Y₂O₃ from interface 1, amorphous Y₂O₃ under amorphous SiO₂.", "At a level outside the gap of amorphous Y₂O₃, one of the two charges would in time give its carrier to those bands. It stays at the defect here, since this thin cell's gap is wider or its own atoms hold it."], "conventions": "Edges, levels and orbitals count from each functional's own valence edge of amorphous Y₂O₃, where that layer comes nearest to the defect. A formation energy has the Fermi level there, and exchanges atoms with H₂ molecules. Atoms keep their numbers in the clean stack. The near atoms' places count from the defect's centre, with z across the layers. Each is at its periodic image nearest that, so a bond may cross the cell's edge. An IAO charge is an atom's charge in our DFT code's intrinsic atomic orbitals. A distortion includes any shift of whole layers against each other, which so small a cell can exaggerate.", "band_edges_eV": {"HSE06": {"amorphous Y₂O₃": {"valence": 0.0, "conduction": 5.15}, "amorphous SiO₂": {"valence": -1.67, "conduction": 5.8}}, "HISS": {"amorphous Y₂O₃": {"valence": 0.0, "conduction": 5.89}, "amorphous SiO₂": {"valence": -1.91, "conduction": 6.64}}, "TASK": {"amorphous Y₂O₃": {"valence": 0.0, "conduction": 5.53}, "amorphous SiO₂": {"valence": -1.77, "conduction": 6.73}}, "r²SCAN": {"amorphous Y₂O₃": {"valence": 0.0, "conduction": 4.19}, "amorphous SiO₂": {"valence": -1.51, "conduction": 4.86}}}, "lowest held charges as the Fermi level rises through the gap of amorphous Y₂O₃": {"HSE06": ["+1", "−1"], "HISS": ["+1", "−1"], "TASK": ["+1", "−1", "−2"], "r²SCAN": ["+1", "−1"]}, "charge_transition_levels": [{"charges": "+1/0", "eV": {"HSE06": 3.86, "HISS": 4.43, "TASK": 3.4, "r²SCAN": 3.08}, "against amorphous Y₂O₃": {"in the gap": ["HSE06", "HISS", "TASK", "r²SCAN"]}, "in_HSE06": {"both_charges_can_be_the_lowest": false, "mass_weighted_distortion_angstrom_root_u": 5.9, "note": "The two charges differ in their bonds, so the distortion and any relaxation energy include that rebonding, which may have a barrier.", "from the edges of amorphous Y₂O₃, eV": {"over_valence": 3.86, "under_conduction": 1.3}, "from the edges of amorphous SiO₂, eV": {"over_valence": 5.53, "under_conduction": 1.95}, "at the fixed atoms of charge +1": {"vertical_level_eV": 5.19, "relaxation_energy_eV": 1.34}, "at the fixed atoms of charge 0": {"vertical_level_eV": 2.55, "relaxation_energy_eV": 1.31}, "eV in a cell of twice the area": 3.83}}, {"charges": "+1/−1", "eV": {"HSE06": 2.83, "HISS": 3.35, "TASK": 2.14, "r²SCAN": 2.05}, "against amorphous Y₂O₃": {"in the gap": ["HSE06", "HISS", "TASK", "r²SCAN"]}, "in_HSE06": {"both_charges_can_be_the_lowest": true, "mass_weighted_distortion_angstrom_root_u": 9.3, "note": "The two charges differ in their bonds, so the distortion and any relaxation energy include that rebonding, which may have a barrier.", "from the edges of amorphous Y₂O₃, eV": {"over_valence": 2.83, "under_conduction": 2.33}, "from the edges of amorphous SiO₂, eV": {"over_valence": 4.49, "under_conduction": 2.98}, "eV in a cell of twice the area": 2.83}}, {"charges": "0/−1", "eV": {"HSE06": 1.79, "HISS": 2.28, "TASK": 0.89, "r²SCAN": 1.01}, "against amorphous Y₂O₃": {"in the gap": ["HSE06", "HISS", "TASK", "r²SCAN"]}, "in_HSE06": {"both_charges_can_be_the_lowest": false, "note": "The two charges differ in their bonds, so the distortion and any relaxation energy include that rebonding, which may have a barrier.", "from the edges of amorphous Y₂O₃, eV": {"over_valence": 1.79, "under_conduction": 3.36}, "from the edges of amorphous SiO₂, eV": {"over_valence": 3.46, "under_conduction": 4.01}, "at the fixed atoms of charge 0": {"vertical_level_eV": 5.29, "relaxation_energy_eV": 3.49}, "at the fixed atoms of charge −1": {"vertical_level_eV": -0.22, "relaxation_energy_eV": 2.02}, "eV in a cell of twice the area": 1.82}}, {"charges": "−1/−2", "eV": {"HSE06": 5.39, "HISS": 6.07, "TASK": 5.09, "r²SCAN": 4.63}, "against amorphous Y₂O₃": {"over the conduction edge": ["HSE06", "HISS", "r²SCAN"], "in the gap": ["TASK"]}, "in_HSE06": {"both_charges_can_be_the_lowest": true, "note": "The two charges differ in their bonds, so the distortion and any relaxation energy include that rebonding, which may have a barrier.", "from the edges of amorphous Y₂O₃, eV": {"over_valence": 5.39, "under_conduction": -0.24}, "from the edges of amorphous SiO₂, eV": {"over_valence": 7.06, "under_conduction": 0.41}, "at the fixed atoms of charge −2": {"vertical_level_eV": 3.23, "relaxation_energy_eV": 2.16}, "eV in a cell of twice the area": 5.46}}], "U = E(q+1) + E(q−1) − 2E(q), in eV, by q": {"0": {"HSE06": -2.06, "HISS": -2.16, "TASK": -2.51, "r²SCAN": -2.06}, "−1": {"HSE06": 3.6, "HISS": 3.79, "TASK": 4.21, "r²SCAN": 3.61}}, "charge_states": [{"charge": "+1", "formation_energy_eV": {"HSE06": -2.77, "HISS": -3.33, "r²SCAN": -1.98}, "in_HSE06": {"net_spin_moment_mu_B": 0, "atoms": [{"atom": "H206", "bonds_angstrom": {"O169": 0.966, "Y27": 2.578}, "bond_angles_degrees": [95.7], "iao_charge": 0.35}], "new_bonds_angstrom": {"Y27–O201": 2.52, "Y27–H206": 2.58, "O169–H206": 0.97}, "largest_move_of_a_host_atom_angstrom": {"within 5 Å": 0.49, "beyond": 0.15}, "included_correction_for_periodic_images_eV": 0.01, "near_atoms_angstrom": {"H206": [0.3, -0.38, -0.5], "O169": [0.63, 0.48, -0.21], "Y24": [-1.0, 2.29, -0.52], "O41": [-1.97, 0.66, -1.67], "O177": [0.98, -2.07, -1.72], "Y22": [0.21, -0.9, 2.77], "Y27": [2.47, -1.67, 0.02], "O141": [-1.79, -2.09, -1.21], "Y28": [2.26, 1.63, 1.21], "O198": [2.31, -0.4, 1.95], "Y23": [-0.77, -0.89, -2.93], "Y40": [2.0, 1.17, -2.15], "O168": [0.9, -2.88, 1.11], "O200": [0.59, 3.14, 0.91], "Y25": [-3.28, -0.66, -0.26], "O158": [3.43, -0.14, -1.16], "O100": [0.57, 2.97, -2.07]}}, "change of HSE06's formation energy in a cell of twice the area, eV": 0.03, "higher_forms_without_the_electronic_search": {"r²SCAN": [{"eV_higher": 0.16, "net_spin_moment_mu_B": 0, "new_bonds_angstrom": {"Y36–O72": 2.53, "Y36–H206": 2.49, "O149–H206": 0.97}}, {"eV_higher": 0.23, "net_spin_moment_mu_B": 0, "new_bonds_angstrom": {"Y38–H206": 2.41, "O149–H206": 0.98}}, {"eV_higher": 0.45, "net_spin_moment_mu_B": 0, "new_bonds_angstrom": {"Y38–H206": 2.3, "O178–H206": 0.99}}, {"eV_higher": 0.67, "net_spin_moment_mu_B": 0, "new_bonds_angstrom": {"Y5–H206": 2.26, "Y22–H206": 2.37, "O95–H206": 1.01}}]}}, {"charge": "0", "formation_energy_eV": {"HSE06": 1.09, "HISS": 1.1, "r²SCAN": 1.1}, "in_HSE06": {"net_spin_moment_mu_B": 1, "atoms": [{"atom": "H206", "bonds_angstrom": {"O169": 0.989, "Y24": 2.527}, "bond_angles_degrees": [81.9], "iao_charge": 0.28}], "new_bonds_angstrom": {"Y24–H206": 2.53, "Y27–O201": 2.85, "O169–H206": 0.99}, "largest_move_of_a_host_atom_angstrom": {"within 5 Å": 0.23, "beyond": 0.13}, "hirshfeld_spins": {"Y22": 0.21, "Y25": 0.19, "Y24": 0.1, "H206": 0.1}, "hyperfine_couplings_MHz": [{"atom": "O169", "isotope": "O-17", "isotropic": -86.4, "principal_values": [-109.5, -75.1, -74.5]}, {"atom": "Y22", "isotope": "Y-89", "isotropic": -57.4, "principal_values": [-70.3, -51.1, -50.8]}, {"atom": "Y25", "isotope": "Y-89", "isotropic": -47.2, "principal_values": [-56.7, -42.7, -42.2]}, {"atom": "H206", "isotope": "H-1", "isotropic": -10.2, "principal_values": [-29.6, -28.2, 27.2]}], "localised_orbitals": [{"eV": 3.06, "spin": "up", "filling": 1.0, "share_on_the_near_atoms": 0.76, "largest_shares": {"H206": 0.34, "Y25": 0.13, "Y22": 0.12, "O169": 0.06}}, {"eV": 4.99, "spin": "down", "filling": 0.0, "share_on_the_near_atoms": 0.68, "largest_shares": {"H206": 0.26, "Y25": 0.12, "Y22": 0.1, "O169": 0.05}}], "included_correction_for_periodic_images_eV": 0.0, "near_atoms_angstrom": {"H206": [0.0, 0.0, 0.0], "O169": [0.78, 0.42, -0.44], "Y24": [-1.03, 2.26, -0.48], "O41": [-1.96, 0.66, -1.69], "Y27": [2.24, -1.63, -0.11], "Y22": [0.07, -0.84, 2.76], "O198": [2.19, -0.44, 1.89], "Y28": [2.25, 1.6, 1.18], "O141": [-1.8, -2.12, -1.23], "O177": [0.93, -2.25, -1.85], "Y23": [-0.69, -0.9, -2.87], "Y40": [2.04, 1.19, -2.19], "Y25": [-3.17, -0.64, -0.19], "O200": [0.57, 3.11, 0.92], "O168": [0.89, -3.09, 0.98], "O100": [0.59, 2.94, -2.04], "O158": [3.44, -0.15, -1.17]}}, "change of HSE06's formation energy in a cell of twice the area, eV": 0.0, "higher_forms_without_the_electronic_search": {"r²SCAN": [{"eV_higher": 0.71, "net_spin_moment_mu_B": 1, "new_bonds_angstrom": {"Y15–H206": 2.39, "Y24–H206": 2.42, "Y25–H206": 2.37}}, {"eV_higher": 1.02, "net_spin_moment_mu_B": 1, "new_bonds_angstrom": {"Y28–H206": 2.35, "Y36–H206": 2.47, "O149–H206": 1.01}, "broken_bonds_angstrom": {"Y22–O168": 3.24}}]}}, {"charge": "−1", "formation_energy_eV": {"HSE06": 2.88, "HISS": 3.38, "r²SCAN": 2.11}, "in_HSE06": {"net_spin_moment_mu_B": 0, "atoms": [{"atom": "H206", "bonds_angstrom": {"Y25": 2.243, "Y22": 2.349, "Y15": 2.499}, "bond_angles_degrees": [92.8, 105.0, 140.8], "iao_charge": -0.34}], "new_bonds_angstrom": {"Y15–H206": 2.5, "Y22–H206": 2.35, "Y25–H206": 2.24}, "largest_move_of_a_host_atom_angstrom": {"within 5 Å": 0.47, "beyond": 0.13}, "localised_orbitals": [{"eV": 0.22, "spin": "both", "filling": 1.0, "share_on_the_near_atoms": 0.81, "largest_shares": {"H206": 0.36, "O88": 0.12, "O72": 0.11, "O169": 0.07}}], "included_correction_for_periodic_images_eV": 0.02, "near_atoms_angstrom": {"O169": [0.88, 0.54, -0.38], "H206": [-1.53, 0.04, 1.18], "Y24": [-0.95, 2.12, -0.44], "Y27": [2.12, -1.44, -0.2], "O41": [-1.96, 0.63, -1.7], "Y22": [0.14, -0.8, 2.6], "O198": [2.24, -0.42, 1.9], "Y28": [2.25, 1.63, 1.12], "O141": [-1.81, -2.12, -1.22], "O177": [0.9, -2.21, -1.9], "Y23": [-0.7, -0.89, -2.86], "O168": [0.83, -2.86, 0.99], "Y40": [2.0, 1.24, -2.16], "Y25": [-3.17, -0.65, -0.18], "O200": [0.6, 3.16, 0.93], "O100": [0.58, 2.98, -2.03], "O158": [3.5, -0.06, -1.2], "Y15": [-3.12, 1.24, 2.69]}}, "change of HSE06's formation energy in a cell of twice the area, eV": 0.03, "higher_forms_without_the_electronic_search": {"r²SCAN": [{"eV_higher": 0.8, "net_spin_moment_mu_B": 0, "new_bonds_angstrom": {"Y22–H206": 2.14, "Y23–O169": 2.66, "Y24–H206": 2.34, "Y28–H206": 2.34}, "broken_bonds_angstrom": {"Y22–O168": 3.36}}, {"eV_higher": 1.21, "net_spin_moment_mu_B": 0, "new_bonds_angstrom": {"Y5–H206": 2.11, "Y19–H206": 2.02, "Y22–H206": 2.05}}, {"eV_higher": 1.37, "net_spin_moment_mu_B": 0, "new_bonds_angstrom": {"Y5–H206": 2.16, "Y15–H206": 2.33, "Y36–H206": 2.25}}, {"eV_higher": 1.44, "net_spin_moment_mu_B": 0, "new_bonds_angstrom": {"Y3–O196": 2.66, "Y9–O44": 2.72, "Y16–H206": 2.48, "Y25–O72": 2.4, "Y34–O196": 2.9, "Y34–H206": 2.49, "Y38–H206": 2.15}, "broken_bonds_angstrom": {"Y37–O44": 3.5}}, {"eV_higher": 1.83, "net_spin_moment_mu_B": 0, "new_bonds_angstrom": {"Y2–O176": 2.59, "Y10–O152": 2.72, "Y14–H206": 2.06, "Y23–O169": 2.27, "Y25–O72": 2.73, "Y28–O158": 2.66, "Y28–H206": 2.15, "Y38–H206": 2.37}, "broken_bonds_angstrom": {"Y14–O84": 2.98, "Y14–O198": 4.09, "Y22–O168": 3.51, "Y28–O169": 3.25}}, {"eV_higher": 2.25, "net_spin_moment_mu_B": 0, "new_bonds_angstrom": {"Y5–H206": 1.99, "Y36–H206": 2.03, "Y38–H206": 2.23}}]}}, {"charge": "−2", "formation_energy_eV": {"HSE06": 8.28, "HISS": 9.45, "r²SCAN": 6.74}, "in_HSE06": {"net_spin_moment_mu_B": 1, "atoms": [{"atom": "H206", "bonds_angstrom": {"Y22": 2.108, "Y28": 2.109, "Y36": 2.321, "Y24": 2.464}, "bond_angles_degrees": [94.9, 97.3, 97.3, 107.3, 120.4, 132.1], "iao_charge": -0.26}, {"atom": "Y25", "bonds_angstrom": {"O96": 2.161, "O141": 2.256, "O204": 2.313, "O41": 2.33, "O60": 2.351}, "iao_charge": 1.06, "iao_charge_in_the_clean_stack": 1.21}, {"atom": "Y22", "bonds_angstrom": {"H206": 2.108, "O178": 2.195, "O87": 2.213, "O198": 2.269, "O95": 2.488}, "iao_charge": 1.12, "iao_charge_in_the_clean_stack": 1.27}, {"atom": "O88", "bonds_angstrom": {"Y19": 2.187, "Y2": 2.297, "Y32": 2.312}, "bond_angles_degrees": [93.5, 110.6, 111.9], "iao_charge": -0.84, "iao_charge_in_the_clean_stack": -0.87}, {"atom": "O168", "bonds_angstrom": {"Y10": 2.128, "Y7": 2.189, "Y27": 2.262, "Y32": 2.907}, "bond_angles_degrees": [84.6, 87.5, 101.1, 101.7, 142.9, 154.0], "iao_charge": -0.78, "iao_charge_in_the_clean_stack": -0.8}], "new_bonds_angstrom": {"Y13–O49": 2.75, "Y22–H206": 2.11, "Y24–H206": 2.46, "Y28–H206": 2.11, "Y36–H206": 2.32}, "broken_bonds_angstrom": {"Y22–O88": 3.07, "Y22–O168": 3.27}, "largest_move_of_a_host_atom_angstrom": {"within 5 Å": 0.62, "beyond": 0.22}, "hirshfeld_spins": {"Y25": 0.27, "Y22": 0.23, "Y15": 0.14, "Y24": 0.09}, "hyperfine_couplings_MHz": [{"atom": "Y25", "isotope": "Y-89", "isotropic": -87.9, "principal_values": [-101.4, -81.7, -80.6]}, {"atom": "Y22", "isotope": "Y-89", "isotropic": -49.6, "principal_values": [-61.4, -44.5, -43.0]}, {"atom": "O88", "isotope": "O-17", "isotropic": -26.4, "principal_values": [-32.4, -23.7, -23.3]}, {"atom": "Y15", "isotope": "Y-89", "isotropic": -21.4, "principal_values": [-26.2, -19.3, -18.7]}], "localised_orbitals": [{"eV": 0.68, "spin": "up", "filling": 1.0, "share_on_the_near_atoms": 0.84, "largest_shares": {"H206": 0.38, "O200": 0.13, "O169": 0.09, "O95": 0.09}}, {"eV": 0.72, "spin": "down", "filling": 1.0, "share_on_the_near_atoms": 0.84, "largest_shares": {"H206": 0.39, "O200": 0.13, "O169": 0.09, "O95": 0.08}}, {"eV": 3.77, "spin": "up", "filling": 1.0, "share_on_the_near_atoms": 0.57, "largest_shares": {"Y25": 0.25, "Y22": 0.18, "H206": 0.1, "Y15": 0.09}}], "included_correction_for_periodic_images_eV": 0.07, "near_atoms_angstrom": {"O169": [0.89, 0.47, -0.54], "H206": [0.17, 1.31, 1.71], "Y24": [-0.84, 2.1, -0.39], "Y27": [2.12, -1.49, -0.19], "O41": [-1.94, 0.62, -1.65], "Y22": [0.1, -0.56, 2.7], "Y28": [2.16, 1.62, 1.09], "O198": [2.22, -0.43, 1.88], "Y23": [-0.65, -0.87, -2.8], "O141": [-1.78, -2.12, -1.18], "O177": [0.91, -2.26, -1.92], "Y25": [-3.12, -0.66, -0.1], "Y40": [2.06, 1.22, -2.22], "O168": [0.94, -3.12, 0.84], "O200": [0.69, 3.37, 0.82], "O100": [0.62, 2.94, -2.06], "O158": [3.54, -0.05, -1.15], "Y10": [-0.38, -3.72, -0.71], "O95": [-1.17, 1.37, 3.62], "O88": [-2.43, -2.29, 2.73], "O87": [0.5, -2.61, 3.42], "Y36": [-0.08, 3.28, 2.92], "O60": [-4.41, -0.36, 1.84], "O178": [0.72, -0.16, 4.76], "O96": [-4.68, 0.47, -1.08], "Y32": [-1.02, -4.13, 2.73], "Y7": [2.41, -3.88, 2.27], "O204": [-4.51, -2.49, -0.36], "Y2": [-4.5, -2.86, 1.9], "Y19": [-3.2, -1.85, 4.73]}}, "change of HSE06's formation energy in a cell of twice the area, eV": 0.11}], "agreement_of_the_functionals": {"formation_energies_of_one_sign": "4 of 4"}, "run_times": ["r²SCAN relaxation in our DFT code (205 atoms): 38 s on 16 vCPUs (AMD EPYC).", "search of the defect's forms with the learned potential PET-MAD, 2 runs (206 atoms): 270 to 323 s each on 16 vCPUs (AMD EPYC).", "r²SCAN single point with a search for lower states in our DFT code (205 atoms): 169 s on 16 vCPUs (AMD EPYC).", "r²SCAN rough single points on the proposed forms in our DFT code, 6 runs (206 atoms): 36 to 182 s each on 16 vCPUs (AMD EPYC 9755, Intel Xeon 6975P-C, Intel Xeon Platinum 8488C).", "r²SCAN relaxation in our DFT code, 29 runs (205 to 206 atoms): 11 to 23 s each on one H100.", "relaxations with a learned potential, and not DFT, 8 runs (206 atoms): 8 to 17 s each on one shared H100.", "r²SCAN single point with a search for lower states in our DFT code, 4 runs (206 atoms): 12 to 13 s each on one H100.", "HSE06 relaxation in our DFT code (205 atoms): 310 s on 16 vCPUs (AMD EPYC).", "HSE06 single point with a search for lower states in our DFT code (205 atoms): 32 s on one H200.", "HSE06 relaxation in our DFT code, 9 runs (206 to 411 atoms): 15 to 79 s each on one H100.", "HSE06 single point with a search for lower states in our DFT code, 9 runs (206 atoms): 31 to 73 s each on one H100.", "HISS single point with a search for lower states in our DFT code, 4 runs (206 atoms): 46 to 50 s each on one H100.", "HISS single point with a search for lower states in our DFT code (205 atoms): 56 s on one H200.", "TASK single point with a search for lower states in our DFT code, 4 runs (206 atoms): 13 s each on one H100.", "TASK single point with a search for lower states in our DFT code (205 atoms): 130 s on 16 vCPUs (AMD EPYC)."]}